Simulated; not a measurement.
{"formula": "Tl3VBr6", "space_group": "P2_1/c", "property": "magnetic ordering temperature, exchange couplings and magnons", "method": {"name": "r²SCAN+U+rVV10 (U = 1 eV on V) fit to collinear orders' energies, with a classical Monte Carlo", "program": "The DFT code and UppASD 6.0.2", "known_error": "On oxides and fluorides with a U it was mostly too low, and came within a quarter of the measured ordering temperature for 7 of 9 in our first test but only 1 of 11 in a second, where it gave 0.1 to 2 times the measured one, and it was far too high for a ferromagnetic iodide."}, "notes": ["These values belong to the calculated collinear order, which may well not be the real one, and another order would have others.", "The couplings are from the energies of collinear orders, with the relaxed crystal held. 13 runs were made, in cells of up to 40 atoms. The k-meshes have 12 to 24 points.", "The Curie–Weiss temperature is much rougher than an ordering temperature, and can have the wrong sign where couplings compete.", "With the same couplings, quantum spins S would have mean-field and Curie–Weiss temperatures (S + 1)/S times as large as these classical ones.", "With a U the couplings and magnons may still be too strong. Classical spins order too low, which can hide that in the temperature.", "The values leave out spin–orbit coupling.", "The remaining notes are on the crystal's structure and ground state.", "In our tests on five chlorides and bromides, the gap in r²SCAN with a U was up to 1.5 eV too narrow.", "r²SCAN+U+rVV10 can choose the wrong magnetic order, or give one to a crystal that really has none."], "caution": "Some of these results are doubtful; see the notes after them.", "structure": {"cell": {"a": 7.133, "b": 8.359, "c": 12.335, "beta": 120.28}, "sites": [["Tl", "2a", 0, 0, 0], ["Tl", "4e", 0.1956, 0.0929, 0.7486], ["V", "2d", 0.5, 0, 0.5], ["Br", "4e", 0.1589, 0.1509, 0.4616], ["Br", "4e", 0.2944, 0.7334, 0.4338], ["Br", "4e", 0.408, 0.053, 0.2748]], "relaxed_in": "r²SCAN+U+rVV10 (U = 1 eV on V)", "starting_structure": "a calculated one from the Alexandria database"}, "values": {"curie_temperature_K": null}, "ground_state": {"method": "r²SCAN+U+rVV10", "program": "dft", "energy_above_hull_meV_per_atom": 21, "magnetic_order": "ferromagnetic", "kind_of_order_is_decided_in_this_method": false}, "notes_on_the_results": {"notes": ["The fit is too poor for any of the figures below to be given as a value. Such a misfit comes from couplings of more than two spins, from orbitals that are filled differently in different orders, or from longer couplings than could be fitted.", "They are fitted to E = −Σ J e·e over pairs of unit vectors, so a positive J favours parallel spins. There are 4 couplings, out to 8.4 Å, which take in those of longer bonds. Of the couplings, 1 is too small to tell from none, and taken as none. The fit misses the energies by 0.04 meV per spin, where those energies span 0.68 meV per spin. The spins are V 2.0 μB, by the orders' net moments.", "The chief couplings in meV, each with the first atom's number of such neighbours: V–V +0.17 (2 at 7.13 Å), +0.08 (4 at 7.45 Å), +0.06 (4 at 7.88 Å).", "All of one atom's couplings add up to: V +0.88 meV.", "In the model this order is stable against every small turn, so no spiral, canting or other order lies lower.", "In a classical Monte Carlo (UppASD) it orders at 2.6 K, against 3.4 K in mean field. The Curie–Weiss temperature is +3.4 K for these classical spins.", "Magnons, by UppASD's linear spin-wave theory without anisotropy: their band is 1.3 meV wide, and the stiffness D of ħω = Dq² is 7.7 meV Å², the geometric mean of three principal values that run from 4.8 to 12. That is an exchange stiffness A of 0.02 pJ/m.", "The remaining notes are on the crystal's structure and ground state.", "The magnetic order is undecided, since the lowest states are too close to rank with confidence. The spins lie 7.1 Å or more apart and hardly couple, so they would be paramagnetic at all but the lowest temperatures."]}, "run_times": {"this_property": ["r²SCAN+U+rVV10 single point, 13 runs (spin-polarised): from 12 s to 1.9 min (both of those: 40 atoms, 12 k-points) on 16 vCPUs, summing to 8.4 min.", "UppASD, classical Heisenberg Monte Carlo temperature scan with the model's ground state and spin waves (2 spins and 10 couplings per cell, supercells of some thousands of spins): 14 s on 16 vCPUs (AMD EPYC).", "Together these used 2.3 vCPU-hours."]}}